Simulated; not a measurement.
{"material": "amorphous SiO₂/largely crystalline HfO₂ with an oxide layer of 50% Mo and 50% Ti", "family": "dipole layers between amorphous silica and largely crystalline hafnia", "design": {"dopant": "Mo", "codopant": "Ti", "share": 50}, "added_cations_1e14_per_cm2": {"Mo": 3.63, "Ti": 3.63}, "method": "Learned potentials made this structure. NEP89 quenched the two films, and PET-MAD relaxed them, and then, with every mass set to 25 u, melted the middle of the stack at 5000 K, held it at 3200 K for 4.5 ps, cooled it to 1400 K in 9 ps and then to 100 K, and relaxed it. r²SCAN at 500 eV (PAW, Γ point, dipole correction) then relaxed it for up to 12 steps, towards 0.12 eV/Å. Atoms tagged 0 stayed where the potentials put them, and those tagged 2 moved as one body. The undoped stacks' and crystalline oxides' values were calculated beforehand in the DFT code, with the same PAW files. A threshold shift is the vacuum step of a blank, which is the same stack with a layer of HfO₂, less this stack's.", "check_against_measurements": "This method missed its check: for six elements, differences between mean shifts were 0.32 V off, where 0.25 was allowed and predicting no change gives 0.44. That supports a large change's direction, and not its size. The other quantities are unchecked. No measured shift was compared for Mo. Measured with Ti alone, in other stacks: about +0.25 V for 1 nm of its oxide (Maeng et al., Applied Physics Letters 96, 082905, 2010).", "limits": "There is no silicon channel, gate metal or fixed charge, and the layer was put at the interface by hand. The potentials have no explicit long-range electrostatics. PET-MAD's energies favour large dipoles more than r²SCAN's do, so it probably exaggerates differences between layers. The slab's free faces can set its gap. The melt's height is fixed by an assumed volume for each oxide, which the added thickness mostly repeats.", "note": "This is one small glass. Its step scatters from glass to glass by 0.6 to 1.2 V, depending on the layer, so only the mean of many is a prediction. A state's shares are as the DFT code divides it among the atoms, and another division would give other shares.", "zero_of_the_shifts": "The blank only adds HfO₂ to HfO₂, which should shift nothing, yet its vacuum step lies 0.26 ± 0.05 V from that of the stack with no layer, for an unknown cause. So the zero of these shifts is unsure by about that much, and those from the blank were mostly more negative than the measured ones.", "threshold_shift_of_all_cells_V": {"mean": -0.268, "standard_error": 0.067, "cells": 127, "mean_from_the_stack_with_no_layer": -0.002}, "r2SCAN": {"vacuum_step_hafnia_less_silica_eV": -0.295, "slab_gap_eV": 1.71, "highest_filled_state_shares": {"O": 0.96, "Si": 0.0, "Hf": 0.04, "Ti": 0.0, "Mo": 0.0}, "lowest_empty_state_shares": {"O": 0.36, "Si": 0.02, "Hf": 0.0, "Ti": 0.03, "Mo": 0.59}, "threshold_shift_V": -1.559, "largest_force_left_eV_per_angstrom": 0.374, "dopants": {"Mo": {"effective_coordination_number": 3.86, "oxygen_bond_angstrom": 1.776, "share_of_its_oxygens_on_Si": 0.19, "share_of_its_oxygens_on_Hf": 0.38}, "Ti": {"effective_coordination_number": 3.89, "oxygen_bond_angstrom": 1.82, "share_of_its_oxygens_on_Si": 0.5, "share_of_its_oxygens_on_Hf": 0.31}}, "Si_O_Si_bridges": 40, "oxygens_on_one_Si": 16, "O_O_bonds": 0}, "structure_from_the_learned_potentials": {"cell_angstrom": [10.5, 10.5, 30.0], "elements": "O O O O O O O O O O Si O O Si O Si O Si Si Si O O Si O Si Si O O O O O O O O O Si Si Si Si O O O O Si Si Si Si O O O O O O Si O Si Si Si O Si Si O O O Si O O O O O O O Hf O O Hf O O O Hf Hf O Hf O Hf Hf Hf Hf O Hf O O Hf O O O Hf Hf Hf O O O O O O O O O O O O Hf Hf O Hf Hf O O O Hf O O Hf O O O O O Hf O O O O O O Hf O O Hf O O O O Hf O O O O Ti O Mo O Mo O O O O Ti O Mo O O Ti O O O Ti O O O Mo O", "tags": "0000001010011001100101110011100000010111111100110101001010111010101111111112112222111122112121221122222111122212112212111111212121221221221122221111111111111111111111111111", "positions_angstrom": [[5.554, 1.892, 6.315], [6.562, 4.452, 5.806], [10.26, 9.547, 7.752], [0.335, 1.472, 8.871], [4.855, 10.169, 7.679], [3.696, 0.195, 5.338], [8.539, 6.139, 12.196], [0.95, 10.071, 5.425], [10.175, 8.222, 12.361], [6.982, 8.707, 7.78], [5.445, 3.518, 6.609], [2.9, 5.282, 12.742], [1.7, 2.02, 11.95], [2.313, 3.588, 6.242], [0.058, 5.784, 8.018], [3.613, 7.223, 9.767], [1.996, 9.311, 12.591], [0.138, 5.9, 6.403], [1.889, 1.726, 8.474], [7.512, 9.868, 10.509], [4.656, 7.613, 8.584], [2.125, 7.04, 9.143], [1.141, 3.441, 15.688], [6.779, 5.804, 10.253], [2.177, 0.62, 5.798], [10.296, 10.442, 9.08], [4.11, 5.788, 10.317], [4.059, 2.988, 11.339], [9.534, 2.879, 11.634], [8.821, 9.131, 5.721], [3.919, 3.954, 6.151], [5.776, 3.847, 8.199], [0.394, 7.495, 6.053], [2.238, 0.575, 7.407], [6.264, 9.827, 5.539], [5.93, 8.09, 13.868], [7.304, 8.705, 6.166], [3.13, 1.65, 11.282], [0.947, 5.926, 9.381], [1.901, 4.75, 15.126], [8.721, 10.44, 9.576], [7.754, 8.32, 10.969], [3.706, 8.353, 10.914], [3.573, 9.314, 12.223], [7.601, 5.665, 6.249], [6.919, 4.729, 9.003], [8.731, 3.078, 15.46], [6.156, 7.01, 12.644], [7.612, 5.646, 7.871], [1.657, 4.609, 10.049], [9.173, 5.46, 5.802], [6.885, 3.424, 12.333], [2.057, 3.175, 7.79], [10.387, 9.056, 6.209], [0.629, 9.73, 10.302], [5.102, 0.3, 6.195], [7.258, 6.816, 11.469], [5.566, 8.991, 8.545], [10.458, 6.433, 10.54], [0.537, 9.499, 11.924], [10.06, 6.647, 12.086], [7.103, 7.134, 5.712], [6.044, 7.44, 15.397], [1.957, 2.213, 5.376], [1.908, 5.766, 13.901], [1.336, 4.87, 5.892], [6.01, 9.751, 9.904], [2.501, 7.163, 14.516], [10.25, 0.243, 12.577], [0.439, 5.887, 13.215], [2.876, 1.448, 9.693], [7.029, 9.29, 13.721], [6.479, 5.244, 16.534], [1.191, 5.208, 17.671], [6.381, 3.931, 20.127], [1.254, 7.223, 23.129], [8.248, 6.522, 16.82], [10.164, 6.74, 18.957], [8.254, 5.857, 24.605], [10.005, 4.558, 24.234], [4.757, 1.974, 23.132], [4.757, 5.854, 24.601], [9.394, 8.269, 19.932], [8.286, 1.999, 20.961], [4.904, 2.82, 19.025], [7.014, 8.223, 17.284], [6.503, 9.807, 24.231], [6.507, 4.561, 24.232], [8.746, 8.944, 18.108], [6.36, 0.052, 20.538], [6.503, 8.334, 22.839], [6.321, 3.632, 17.666], [1.254, 1.972, 23.133], [1.347, 4.497, 20.413], [1.253, 8.663, 24.654], [8.252, 0.605, 24.609], [2.526, 0.85, 17.369], [9.973, 0.728, 20.605], [10.002, 9.808, 24.232], [3.005, 3.084, 22.848], [10.005, 3.084, 22.846], [8.251, 8.664, 24.651], [4.758, 3.414, 24.658], [2.486, 7.014, 19.696], [8.243, 9.847, 20.641], [4.939, 6.978, 20.869], [4.493, 1.802, 16.96], [4.751, 0.605, 24.604], [10.005, 8.334, 22.842], [3.004, 8.335, 22.842], [10.084, 3.926, 15.998], [8.254, 7.222, 23.127], [4.211, 8.217, 19.372], [8.858, 4.466, 18.633], [4.754, 7.222, 23.127], [3.006, 4.558, 24.234], [1.266, 1.54, 21.022], [1.255, 5.853, 24.602], [6.042, 9.046, 18.865], [6.509, 5.899, 20.384], [8.108, 7.011, 20.911], [0.976, 2.375, 14.481], [9.323, 0.176, 17.123], [6.417, 1.337, 18.998], [8.255, 3.415, 24.659], [9.454, 1.411, 18.799], [10.002, 5.805, 22.646], [9.351, 10.339, 15.148], [8.255, 1.972, 23.134], [4.748, 1.711, 20.923], [1.254, 3.412, 24.662], [2.997, 0.556, 22.648], [3.068, 1.894, 19.055], [3.004, 5.807, 22.648], [10.0, 0.556, 22.649], [3.026, 0.559, 20.551], [4.754, 8.662, 24.655], [6.502, 0.556, 22.648], [7.932, 2.753, 19.016], [4.555, 9.621, 20.856], [1.251, 0.604, 24.606], [6.506, 5.806, 22.644], [6.507, 3.085, 22.845], [3.003, 9.81, 24.232], [7.668, 4.266, 15.34], [6.183, 6.469, 18.348], [1.043, 7.957, 16.734], [7.696, 3.421, 9.681], [7.666, 0.184, 14.709], [2.952, 9.865, 15.89], [2.164, 5.316, 19.192], [7.129, 10.007, 16.326], [2.591, 8.137, 16.095], [4.483, 8.781, 13.459], [8.39, 2.025, 16.662], [3.777, 7.582, 17.309], [4.959, 4.368, 15.433], [0.134, 1.944, 12.979], [3.801, 4.562, 18.947], [7.839, 2.544, 11.297], [3.917, 0.359, 11.858], [1.916, 2.681, 16.827], [9.744, 5.644, 17.656], [3.655, 2.15, 14.312], [7.384, 0.72, 11.515], [6.314, 1.658, 14.679], [3.137, 4.535, 11.134], [0.726, 0.164, 17.313], [8.904, 2.225, 14.079], [0.39, 9.462, 20.319], [4.917, 2.548, 15.346], [3.013, 9.846, 18.855]]}, "structure_after_r2SCAN": {"cell_angstrom": [10.5, 10.5, 30.0], "elements": "O O O O O O O O O O Si O O Si O Si O Si Si Si O O Si O Si Si O O O O O O O O O Si Si Si Si O O O O Si Si Si Si O O O O O O Si O Si Si Si O Si Si O O O Si O O O O O O O Hf O O Hf O O O Hf Hf O Hf O Hf Hf Hf Hf O Hf O O Hf O O O Hf Hf Hf O O O O O O O O O O O O Hf Hf O Hf Hf O O O Hf O O Hf O O O O O Hf O O O O O O Hf O O Hf O O O O Hf O O O O Ti O Mo O Mo O O O O Ti O Mo O O Ti O O O Ti O O O Mo O", "tags": "0000001010011001100101110011100000010111111100110101001010111010101111111112112222111122112121221122222111122212112212111111212121221221221122221111111111111111111111111111", "positions_angstrom": [[5.554, 1.892, 6.315], [6.562, 4.452, 5.806], [10.26, 9.547, 7.752], [0.335, 1.472, 8.871], [4.855, 10.169, 7.679], [3.696, 0.195, 5.338], [8.431, 6.184, 12.156], [0.95, 10.071, 5.425], [10.11, 8.226, 12.338], [6.982, 8.707, 7.78], [5.445, 3.518, 6.609], [2.877, 5.398, 12.642], [1.697, 2.024, 11.85], [2.313, 3.588, 6.242], [0.058, 5.784, 8.018], [3.577, 7.211, 9.724], [1.87, 9.383, 12.565], [0.138, 5.9, 6.403], [1.889, 1.726, 8.474], [7.477, 9.953, 10.531], [4.656, 7.613, 8.584], [2.098, 7.032, 9.095], [0.787, 3.401, 15.442], [6.73, 5.876, 10.178], [2.177, 0.62, 5.798], [10.296, 10.442, 9.08], [4.092, 5.767, 10.234], [4.065, 2.982, 11.332], [9.6, 3.113, 11.483], [8.821, 9.131, 5.721], [3.919, 3.954, 6.151], [5.776, 3.847, 8.199], [0.394, 7.495, 6.053], [2.238, 0.575, 7.407], [6.264, 9.827, 5.539], [5.681, 8.002, 13.736], [7.304, 8.705, 6.166], [3.157, 1.643, 11.248], [0.916, 5.94, 9.382], [1.728, 4.56, 14.844], [8.732, 10.436, 9.608], [7.68, 8.385, 10.995], [3.594, 8.341, 10.872], [3.429, 9.299, 12.171], [7.601, 5.665, 6.249], [6.919, 4.729, 9.003], [8.41, 3.117, 15.018], [5.975, 6.959, 12.513], [7.612, 5.646, 7.871], [1.619, 4.633, 10.066], [9.173, 5.46, 5.802], [6.711, 3.702, 12.265], [2.057, 3.175, 7.79], [10.387, 9.056, 6.209], [0.653, 9.666, 10.233], [5.102, 0.3, 6.195], [7.163, 6.864, 11.412], [5.566, 8.991, 8.545], [10.374, 6.492, 10.465], [0.436, 9.503, 11.846], [9.953, 6.664, 12.007], [7.103, 7.134, 5.712], [5.752, 7.354, 15.248], [1.957, 2.213, 5.376], [1.777, 5.716, 13.763], [1.336, 4.87, 5.892], [5.99, 9.788, 9.888], [2.197, 7.116, 14.473], [10.097, 0.291, 12.328], [0.332, 5.81, 13.049], [2.909, 1.436, 9.661], [6.705, 9.243, 13.542], [6.222, 5.258, 16.305], [0.824, 5.392, 17.288], [5.949, 3.998, 19.863], [0.703, 7.276, 22.894], [7.947, 6.58, 16.542], [9.699, 6.69, 18.796], [7.703, 5.91, 24.37], [9.453, 4.611, 23.999], [4.206, 2.027, 22.897], [4.206, 5.907, 24.366], [8.915, 8.273, 19.714], [7.734, 1.996, 20.724], [4.428, 2.907, 18.78], [6.602, 8.238, 17.114], [5.951, 9.86, 23.996], [5.956, 4.614, 23.997], [8.342, 8.948, 17.878], [5.893, 0.14, 20.322], [5.952, 8.387, 22.604], [5.93, 3.6, 17.387], [0.702, 2.025, 22.898], [0.871, 4.558, 20.02], [0.702, 8.716, 24.419], [7.701, 0.658, 24.374], [2.113, 0.932, 17.13], [9.446, 0.742, 20.365], [9.451, 9.861, 23.997], [2.454, 3.137, 22.613], [9.453, 3.137, 22.611], [7.7, 8.717, 24.416], [4.207, 3.467, 24.424], [2.001, 7.112, 19.441], [7.743, 9.853, 20.399], [4.426, 7.055, 20.621], [4.046, 1.905, 16.724], [4.2, 0.658, 24.369], [9.453, 8.387, 22.607], [2.453, 8.388, 22.607], [9.749, 3.975, 15.54], [7.703, 7.275, 22.892], [3.708, 8.357, 19.212], [8.478, 4.381, 18.164], [4.202, 7.276, 22.892], [2.454, 4.611, 23.999], [0.719, 1.599, 20.762], [0.704, 5.906, 24.367], [5.578, 9.057, 18.677], [6.001, 5.963, 20.183], [7.593, 7.053, 20.689], [0.633, 2.192, 14.363], [8.933, 0.189, 16.846], [5.914, 1.399, 18.761], [7.704, 3.468, 24.424], [8.869, 1.385, 18.527], [9.45, 5.858, 22.412], [8.925, 10.325, 14.851], [7.703, 2.025, 22.899], [4.244, 1.836, 20.697], [0.702, 3.465, 24.427], [2.446, 0.609, 22.412], [2.608, 2.003, 18.82], [2.453, 5.86, 22.413], [9.449, 0.609, 22.414], [2.524, 0.696, 20.326], [4.203, 8.715, 24.42], [5.95, 0.609, 22.413], [7.428, 2.813, 18.804], [4.064, 9.753, 20.65], [0.7, 0.657, 24.371], [5.955, 5.859, 22.409], [5.956, 3.138, 22.61], [2.452, 9.862, 23.997], [7.325, 4.286, 15.017], [5.928, 6.445, 18.129], [0.761, 8.116, 16.627], [7.655, 3.466, 9.808], [7.238, 0.181, 14.517], [2.632, 9.955, 15.672], [1.725, 5.432, 18.869], [6.696, 10.013, 16.125], [2.29, 8.229, 15.943], [4.212, 8.659, 13.43], [8.11, 1.971, 16.122], [3.49, 7.69, 17.154], [4.648, 4.455, 15.202], [0.067, 1.98, 12.687], [3.386, 4.698, 18.683], [7.825, 2.696, 11.525], [3.88, 0.323, 11.839], [1.416, 2.769, 16.735], [9.372, 5.696, 17.386], [3.333, 2.266, 14.095], [7.312, 0.844, 11.488], [5.968, 1.731, 14.437], [3.137, 4.538, 11.094], [0.317, 0.244, 17.005], [8.567, 2.345, 13.544], [-0.118, 9.493, 20.081], [4.596, 2.641, 15.138], [2.504, 9.97, 18.646]]}, "run_times": ["melt and quench of 2 cells with the learned potential PET-MAD, 64 runs (172 atoms): 2,129 to 6,232 s each on 4 vCPUs (AMD EPYC, Intel Xeon).", "r²SCAN relaxation, 128 runs (172 atoms): 163 to 1,168 s each on 16 vCPUs (AMD EPYC, Intel Xeon).", "HSE06 single point, 4 runs (172 atoms): 788 to 1,011 s each on 16 vCPUs (AMD EPYC)."]}